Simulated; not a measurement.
{"material": "amorphous Ca₂La₂O₅ on Si", "family": "amorphous insulators on silicon, germanium and other cubic channels", "design": {"channel": "Si", "host": "La", "guest": "Ca", "share": 0.5, "nitrogen": 0}, "what": "one cell of amorphous Ca₂La₂O₅", "formula": "Ca22La22O55", "method": "Quenched from the melt with the learned potential PET-MAD, which also gave the vibrations, and relaxed with its cell in r²SCAN (our DFT code). The gap with vibrations is from one snapshot, so its difference from the gap at rest is noisy. A gap is at Γ. It passes over one filled level for every 20 anions, and up to as many empty ones that are spread over fewer than ten atoms. The optical permittivity is from r²SCAN in VASP.", "check_against_measurements": {"summary": "This method failed its check, against internal photoemission from one group on 12 channels and photoemission from seven groups on silicon. Between channels, a change in the insulator's conduction edge over the channel's valence edge was 0.68 eV off (root mean square), where 0.5 was allowed and predicting no change gives 0.70. A change of insulator was 0.69 eV off for electrons, against 0.64, and 0.87 for holes, against 0.92. Without silica, both were about twice as far off as predicting no change. Against internal photoemission, the conduction edges of insulators other than silica lay 0.5 eV too low on silicon, on average, and 0.5 eV too high on germanium. Barriers for holes were 0.7 eV too high on average, and Al₂O₃'s and HfO₂'s on silicon 0.9 to 2.3 eV too high. Nine of the alloy channels weren't compared, SiGe among them. The channel's gap, which the barrier for electrons subtracts, is unchecked, as are the density, the permittivity and the bonds.", "properties": {}}, "caveats": ["By our own rule, a cell is partly crystallised if its cations' strongest Bragg peak is over half a perfect crystal's. Glassy ones have 0.15 to 0.4 of it, and some lie between.", "The hybrid's gaps of these glasses can miss those of real films by about 2 eV either way. Silica's is 9.9 eV against a measured 8.9 (Afanas'ev and Stesmans, 2000)."], "quench_ps": 13.8, "partly_crystallised": false, "density_g_cm3": 4.557, "optical_permittivity_zz": 3.69, "gap_ev": {"r2scan": 3.413, "hse06": 4.377, "dielectric_dependent_pbe0": 5.286, "dielectric_dependent_pbe0_with_vibrations": 5.18}, "cations": {"Ca": {"anions_around": 5.045, "median_bond_angstrom": 2.339}, "La": {"anions_around": 5.773, "median_bond_angstrom": 2.427}}, "largest_force_left_ev_angstrom": 0.036, "structure_from_learned_potential": {"lattice_angstrom": [[12.085, 0.0, 0.0], [0.0, 12.085, 0.0], [0.0, 0.0, 12.085]], "sites_fractional": [["La", 0.2237, 0.4732, 0.0015], ["La", 0.9977, 0.1028, 0.3964], ["O", 0.9456, 0.2239, 0.5534], ["Ca", 0.4554, 0.0144, 0.8099], ["Ca", 0.6062, 0.5484, 0.5801], ["O", 0.8101, 0.2555, 0.0216], ["La", 0.4817, 0.0437, 0.534], ["Ca", 0.8947, 0.3771, 0.6632], ["O", 0.1111, 0.5886, 0.8897], ["O", 0.3428, 0.9123, 0.4659], ["La", 0.1999, 0.75, 0.8115], ["O", 0.3028, 0.8608, 0.2229], ["La", 0.9228, 0.8412, 0.2716], ["Ca", 0.7999, 0.3543, 0.3863], ["O", 0.8006, 0.8682, 0.641], ["O", 0.0038, 0.7307, 0.1205], ["O", 0.538, 0.4184, 0.7146], ["La", 0.3951, 0.2731, 0.7225], ["O", 0.0339, 0.126, 0.9561], ["O", 0.5897, 0.9363, 0.4113], ["Ca", 0.732, 0.8335, 0.4735], ["Ca", 0.6446, 0.2834, 0.6149], ["La", 0.2165, 0.0978, 0.0046], ["O", 0.028, 0.0088, 0.6723], ["O", 0.1803, 0.8006, 0.6081], ["O", 0.8647, 0.5246, 0.3248], ["O", 0.5755, 0.4662, 0.9829], ["O", 0.8769, 0.5168, 0.8084], ["Ca", 0.4373, 0.5556, 0.8083], ["O", 0.7595, 0.3037, 0.7806], ["La", 0.3428, 0.531, 0.304], ["O", 0.649, 0.4215, 0.2863], ["Ca", 0.7244, 0.8951, 0.0646], ["O", 0.6906, 0.197, 0.4085], ["Ca", 0.1609, 0.2888, 0.2139], ["Ca", 0.6867, 0.6113, 0.2913], ["La", 0.9417, 0.3674, 0.9288], ["La", 0.2037, 0.7676, 0.0975], ["O", 0.3248, 0.663, 0.9755], ["Ca", 0.7148, 0.0375, 0.3188], ["O", 0.014, 0.7826, 0.7922], ["O", 0.7426, 0.8028, 0.243], ["La", 0.5367, 0.2667, 0.3231], ["Ca", 0.9849, 0.8276, 0.6117], ["Ca", 0.2029, 0.9852, 0.5752], ["Ca", 0.3777, 0.7678, 0.5965], ["O", 0.1845, 0.623, 0.2442], ["O", 0.3582, 0.68, 0.4304], ["O", 0.0613, 0.3938, 0.0862], ["O", 0.0487, 0.3379, 0.7764], ["O", 0.5688, 0.1429, 0.7236], ["O", 0.9754, 0.2765, 0.3005], ["O", 0.0975, 0.9259, 0.3739], ["O", 0.7514, 0.4343, 0.5564], ["O", 0.8521, 0.5129, 0.0498], ["O", 0.3731, 0.4677, 0.1273], ["La", 0.4428, 0.3056, 0.0179], ["Ca", 0.2555, 0.0194, 0.3139], ["O", 0.1287, 0.1049, 0.1883], ["O", 0.6874, 0.6605, 0.4671], ["La", 0.9868, 0.5411, 0.1926], ["O", 0.2257, 0.3315, 0.6179], ["O", 0.1577, 0.1413, 0.4746], ["O", 0.8518, 0.9786, 0.4259], ["La", 0.1576, 0.4841, 0.7044], ["La", 0.6723, 0.8363, 0.7758], ["La", 0.6896, 0.4805, 0.8286], ["O", 0.3219, 0.4136, 0.8513], ["La", 0.9262, 0.6641, 0.9259], ["La", 0.6922, 0.151, 0.8818], ["O", 0.3819, 0.1562, 0.9029], ["O", 0.5742, 0.2417, 0.1327], ["O", 0.8411, 0.0097, 0.1688], ["O", 0.817, 0.0493, 0.8018], ["O", 0.5011, 0.8873, 0.6778], ["O", 0.61, 0.9615, 0.921], ["O", 0.4022, 0.1274, 0.3562], ["Ca", 0.8712, 0.5884, 0.4958], ["Ca", 0.3064, 0.2465, 0.4708], ["O", 0.0208, 0.4897, 0.5664], ["O", 0.6086, 0.6436, 0.7551], ["La", 0.9415, 0.1611, 0.1233], ["O", 0.2642, 0.2721, 0.0659], ["Ca", 0.8486, 0.0562, 0.6189], ["O", 0.3288, 0.0942, 0.6581], ["Ca", 0.4798, 0.6046, 0.0651], ["Ca", 0.0989, 0.1929, 0.6688], ["La", 0.1709, 0.7568, 0.4145], ["Ca", 0.7021, 0.3876, 0.1099], ["O", 0.967, 0.7396, 0.4377], ["O", 0.1834, 0.9009, 0.9463], ["O", 0.311, 0.6289, 0.7068], ["O", 0.5033, 0.6535, 0.2361], ["Ca", 0.0775, 0.3546, 0.4596], ["O", 0.8173, 0.8227, 0.9271], ["O", 0.2361, 0.3783, 0.3574], ["La", 0.4611, 0.8167, 0.3264], ["La", 0.9703, 0.9599, 0.8609], ["O", 0.4799, 0.2685, 0.5288]]}, "structure_after_r2scan": {"lattice_angstrom": [[12.222, -0.506, 0.132], [-0.506, 12.025, 0.012], [0.132, 0.012, 11.966]], "sites_fractional": [["La", 0.2316, 0.4817, 0.9756], ["La", 0.0084, 0.0988, 0.3984], ["O", 0.933, 0.2356, 0.5488], ["Ca", 0.4298, 0.9944, 0.8279], ["Ca", 0.5969, 0.4892, 0.4962], ["O", 0.8241, 0.2477, 0.0126], ["La", 0.4922, 0.0405, 0.5433], ["Ca", 0.886, 0.3843, 0.6686], ["O", 0.1026, 0.5897, 0.8837], ["O", 0.3479, 0.9226, 0.4567], ["La", 0.1962, 0.7622, 0.8041], ["O", 0.3013, 0.9101, 0.1989], ["La", 0.9227, 0.8426, 0.2542], ["Ca", 0.7949, 0.3225, 0.3985], ["O", 0.792, 0.8569, 0.6402], ["O", 0.0252, 0.7421, 0.1096], ["O", 0.5353, 0.4158, 0.6791], ["La", 0.3846, 0.2538, 0.7487], ["O", 0.0618, 0.075, 0.9738], ["O", 0.5918, 0.9318, 0.3909], ["Ca", 0.7185, 0.8252, 0.4716], ["Ca", 0.6488, 0.2779, 0.6312], ["La", 0.2373, 0.0604, 0.043], ["O", 0.015, 0.0163, 0.656], ["O", 0.175, 0.8059, 0.6068], ["O", 0.9272, 0.4638, 0.3442], ["O", 0.603, 0.4501, 0.0095], ["O", 0.859, 0.5291, 0.8195], ["Ca", 0.4372, 0.5491, 0.7619], ["O", 0.7466, 0.3093, 0.7883], ["La", 0.3482, 0.5384, 0.3005], ["O", 0.6689, 0.4146, 0.2994], ["Ca", 0.7122, 0.8783, 0.0692], ["O", 0.6489, 0.1849, 0.4533], ["Ca", 0.2015, 0.3005, 0.2014], ["Ca", 0.6669, 0.6085, 0.26], ["La", 0.9389, 0.3869, 0.9313], ["La", 0.2237, 0.7685, 0.091], ["O", 0.3241, 0.6531, 0.9815], ["Ca", 0.7329, 0.0609, 0.3193], ["O", 0.0149, 0.7987, 0.7989], ["O", 0.7682, 0.7584, 0.2005], ["La", 0.5269, 0.2625, 0.316], ["Ca", 0.9767, 0.8293, 0.6071], ["Ca", 0.2036, 0.9981, 0.5712], ["Ca", 0.3687, 0.7755, 0.5855], ["O", 0.192, 0.6437, 0.2419], ["O", 0.3597, 0.6954, 0.4182], ["O", 0.0801, 0.3853, 0.0843], ["O", 0.0373, 0.3454, 0.7748], ["O", 0.5504, 0.1485, 0.7354], ["O", 0.8781, 0.1974, 0.2939], ["O", 0.1136, 0.9401, 0.3925], ["O", 0.7556, 0.4255, 0.5523], ["O", 0.8754, 0.5134, 0.0685], ["O", 0.3441, 0.4359, 0.1243], ["La", 0.4519, 0.2975, 0.0427], ["Ca", 0.2714, 0.0568, 0.3237], ["O", 0.1101, 0.1259, 0.2189], ["O", 0.691, 0.6448, 0.4401], ["La", 0.0151, 0.5399, 0.1967], ["O", 0.2428, 0.3425, 0.6511], ["O", 0.1607, 0.1678, 0.4881], ["O", 0.8488, 0.968, 0.4204], ["La", 0.1479, 0.4963, 0.6942], ["La", 0.6596, 0.838, 0.7879], ["La", 0.6741, 0.4828, 0.8291], ["O", 0.3737, 0.4101, 0.879], ["La", 0.9216, 0.6772, 0.9399], ["La", 0.6838, 0.1476, 0.8943], ["O", 0.3701, 0.1558, 0.9246], ["O", 0.5964, 0.226, 0.1329], ["O", 0.8319, 0.9923, 0.1591], ["O", 0.7992, 0.0521, 0.7931], ["O", 0.5006, 0.8817, 0.6796], ["O", 0.5989, 0.9571, 0.9281], ["O", 0.4018, 0.1597, 0.4311], ["Ca", 0.8662, 0.5783, 0.4766], ["Ca", 0.2991, 0.3027, 0.4772], ["O", 0.0152, 0.5049, 0.5718], ["O", 0.5796, 0.6492, 0.8452], ["La", 0.9462, 0.1513, 0.1175], ["O", 0.3406, 0.1893, 0.1756], ["Ca", 0.8385, 0.0518, 0.6093], ["O", 0.3319, 0.0739, 0.6813], ["Ca", 0.492, 0.6007, 0.0264], ["Ca", 0.0851, 0.2055, 0.6609], ["La", 0.1656, 0.7665, 0.4085], ["Ca", 0.7268, 0.3714, 0.1223], ["O", 0.9689, 0.7345, 0.418], ["O", 0.265, 0.9015, 0.93], ["O", 0.3009, 0.6357, 0.7038], ["O", 0.4998, 0.6693, 0.2037], ["Ca", 0.0431, 0.3757, 0.4446], ["O", 0.8112, 0.8274, 0.9253], ["O", 0.2008, 0.4015, 0.3542], ["La", 0.449, 0.8344, 0.3052], ["La", 0.9521, 0.969, 0.8507], ["O", 0.446, 0.4146, 0.4031]]}, "run_times": ["r²SCAN and HSE06 on the channel's crystal in our DFT code (8 atoms): 26 s on 16 vCPUs (Intel Xeon).", "melt, quench and vibrations of the glass with PET-MAD, 6 runs (99 atoms): 1,906 to 2,664 s each on 4 vCPUs (AMD EPYC).", "r²SCAN relaxation of the glass in our DFT code, 6 runs (99 atoms): 201 to 595 s each on 16 vCPUs (AMD EPYC).", "levels of the glass in our DFT code, once with HSE06 and twice with dielectric-dependent PBE0, 6 runs (99 atoms): 333 to 953 s each on 16 vCPUs (AMD EPYC, Intel Xeon).", "melt and quench of the insulator on the channel with PET-MAD, 10 runs (212 atoms): 420 to 1,772 s each on 16 vCPUs (AMD EPYC, Intel Xeon).", "r²SCAN relaxation of the stack in our DFT code, 10 runs (212 atoms): 165 to 870 s each on 16 vCPUs (AMD EPYC, Intel Xeon)."]}